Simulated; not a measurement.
{"formula": "Mn4ZnSiC2", "space_group": "P-6m2", "property": "plasma frequency and Fermi velocity", "method": {"name": "r²SCAN", "program": "The DFT code and BoltzTraP2 26.3.1", "known_error": "In our tests on 28 metals, its plasma frequencies missed the measured ones by 13% in the median and were mostly too high, most of all in the magnets Fe and FeSn, at 1.7 and 2.6 times the measured."}, "notes": ["BoltzTraP2 interpolated the bands from 765 irreducible k-points. The sums over the Fermi surface are at 300 K, without spin–orbit coupling. The plasma frequency is Drude's, unscreened. All electrons are taken to have one mean free path λ, which isn't calculated. Correlations that make electrons heavier are left out.", "These are the figures of the magnetic order that is given, and can change much with that order.", "The remaining notes are on the crystal's structure and ground state.", "r²SCAN can give a metal moments that are too large, or that the real one lacks, and can choose the wrong order."], "caution": "Some of these results are doubtful; see the notes after them.", "structure": {"cell": {"a": 2.84, "c": 12.513}, "sites": [["Mn", "2g", 0, 0, 0.3467], ["Mn", "2h", "1/3", "2/3", 0.1703], ["Zn", "1a", 0, 0, 0], ["Si", "1d", "1/3", "2/3", 0.5], ["C", "2i", "2/3", "1/3", 0.2558]], "relaxed_in": "r²SCAN", "starting_structure": "a calculated one from the Open Quantum Materials Database"}, "values": {"plasma_frequency_eV": 1.25, "rms_fermi_velocity_1e5_m_per_s": 2.64, "resistivity_times_mean_free_path_1e-16_ohm_m2": 91.1, "lowest_plasma_frequency_eV": 1.23, "highest_plasma_frequency_eV": 1.26, "resistivity_times_mean_free_path_along_best_axis_1e-16_ohm_m2": 80.8, "resistivity_times_mean_free_path_along_worst_axis_1e-16_ohm_m2": 122}, "ground_state": {"method": "r²SCAN", "program": "dft", "energy_above_hull_meV_per_atom": 86, "magnetic_order": "antiferromagnetic"}, "notes_on_the_results": {"notes": ["The plasma frequency is 1.26 eV in the ab plane and 1.23 along c, with a root mean square of 1.25. On their own k-mesh, these sums have 0.094 states per eV and atom at the Fermi level.", "The resistivity times λ is 80.8 × 10⁻¹⁶ Ω m² in the ab plane and 122 along c, with a harmonic mean of 91.1.", "In this method it has few carriers, whose number rests on a slight overlap of the bands, so these figures are only rough."]}, "run_times": {"this_property": ["r²SCAN single point with band energies, 5 runs (8 atoms, 1,156 k-points, spin-polarised): from 15 s (bands at 111 k-points) to 30 s (bands at 765 k-points) on 16 vCPUs (AMD EPYC), summing to 1.9 min.", "BoltzTraP2, band interpolation and Boltzmann transport, 3 runs (8 atoms, 8 bands): from 6 s (111 irreducible k-points) to 9 s (765 irreducible k-points) on 4 vCPUs (AMD EPYC), summing to 21 s.", "Together these used 31 vCPU-minutes."]}}